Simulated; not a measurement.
{"formula": "RbKNpBr6", "space_group": "P-31c", "property": "effective masses", "method": {"name": "r²SCAN+rVV10 without spin–orbit coupling or phonons, as the bare bands' conductivity masses, averaged over each edge's carriers at 300 K", "program": "The DFT code and BoltzTraP2 26.3.1"}, "notes": ["A carrier's mass is the harmonic mean over directions.", "The distance to the next band is the least at one k-point, among the states within 0.1 eV of the edge.", "A density-of-states mass is that of one band with both spins which would hold as many carriers.", "Spin–orbit coupling splits a degenerate valence top, and can make the holes' density-of-states mass lighter.", "The moments are held in their order, which a real crystal may have lost at 300 K. Another order, even of nearly the same energy, can halve or double a heavy mass.", "Values are capped at 50 mₑ. A heavier mass is only rough, and the interpolation's noise can make it far too light.", "In reality an actinide's 5f bands are much changed by spin–orbit coupling and by correlation, which are left out, so the figures for any edge that is made of them are only a rough guide.", "The remaining notes are on the crystal's structure and ground state.", "A partly filled 5f shell has several states in r²SCAN, and a calculation can end in one that is up to 0.1 eV per atom above the lowest, with another gap and another ranking of the magnetic orders.", "The ground state's moments on neptunium are the spins alone, without the orbital moments that spin–orbit coupling brings. The real moments on neptunium, and their order, may be quite different, or they may vanish.", "r²SCAN puts the filled 5f levels of neptunium too high and the empty ones too low, so the real gap may be much wider than r²SCAN's, as it was by 1.5 to 2 eV in our tests of three dioxides.", "With spin–orbit coupling a gap in r²SCAN+rVV10 is usually too narrow, so it needn't be nearer the real one than the gap without.", "r²SCAN+rVV10 can choose the wrong magnetic order, or give one to a crystal that really has none."], "caution": "Some of these results are doubtful; see the notes after them.", "structure": {"cell": {"a": 8.015, "c": 12.945}, "sites": [["Rb", "2b", 0, 0, 0], ["K", "2c", "1/3", "2/3", 0.25], ["Np", "2d", "2/3", "1/3", 0.25], ["Br", "12i", 0.0462, 0.3898, 0.6269]], "relaxed_in": "r²SCAN+rVV10", "starting_structure": "a calculated one from the Alexandria database"}, "values": {"electron_mass_mₑ": 45, "electron_masses_by_direction_mₑ": {"in the ab plane": "over 50", "along c": 31}, "electron_density_of_states_mass_mₑ": 14, "effective_density_of_conduction_states_at_300_K_per_cm3": 1.4e+21, "conduction_bottom_at": "Γ", "distance_to_the_next_conduction_band_of_its_spin_eV": 0.0, "distance_to_the_conduction_bottom_of_the_other_spin_eV": 0.59, "hole_mass_mₑ": 11, "hole_masses_by_direction_mₑ": {"in the ab plane": "over 50", "along c": 4.1}, "hole_density_of_states_mass_mₑ": 9.5, "effective_density_of_valence_states_at_300_K_per_cm3": 7.3e+20, "valence_top_at": "Γ", "distance_to_the_next_valence_band_of_its_spin_eV": 0.0, "distance_to_the_valence_top_of_the_other_spin_eV": 0.57}, "ground_state": {"method": "r²SCAN+rVV10", "program": "dft", "energy_above_hull_meV_per_atom": 50, "magnetic_order": "ferromagnetic", "kind_of_order_is_decided_in_this_method": false}, "notes_on_the_results": {"notes": ["Electrons, whose edge lies at Γ: 57 mₑ in the ab plane and 30.7 along c, with a harmonic mean of 44.5. Their density-of-states mass, that of one band with both spins which would hold as many carriers as all their valleys do, is 14.4 mₑ. At the edge's own wavevector, the next band of its spin lies 0.05 eV higher. Among the states within 0.1 eV of the edge, that vertical distance falls to zero. The other spin's edge lies about 0.59 eV higher.", "Holes, whose edge lies at Γ: 58 mₑ in the ab plane and 4.06 along c, with a harmonic mean of 10.7. Their density-of-states mass, that of one band with both spins which would hold as many carriers as all their valleys do, is 9.48 mₑ. Two bands of one spin meet at the edge, to within 5 meV. The other spin's edge lies about 0.57 eV lower.", "The gap of these bands, 1.69 eV, is well under HSE06's, 3.08, so their edges may be other states than the real ones, or have other shapes.", "The interpolation failed our checks on a uniform k-mesh of 81 points, so these masses are from one of 320, with any finer points near the band edges.", "The remaining notes are on the crystal's structure and ground state.", "The magnetic order is undecided, since the lowest states are too close to rank with confidence. The spins lie 8.0 Å or more apart and hardly couple, so they would be paramagnetic at all but the lowest temperatures.", "The gap depends on the order: in r²SCAN+rVV10 and on the same k-points, another state, with opposed spins and no net moment, has a gap that is 0.10 eV wider."], "on_the_method": {"known_error": "We have no test on magnets or on bands as narrow as its electrons' and holes', whose masses depend strongly on the functional, and whose real carriers often hop as small polarons."}}, "run_times": {"this_property": ["r²SCAN+rVV10 single point with band energies, 10 runs (18 atoms, 75 k-points, spin-polarised): from 27 s (bands at 16 k-points) to 8.1 min (bands at 320 k-points) on 16 vCPUs, summing to 35 min.", "BoltzTraP2, band interpolation and Boltzmann transport, 2 runs (18 atoms, 14 bands): 6 s (159 irreducible k-points) and 7 s (500 irreducible k-points) on 4 vCPUs (AMD EPYC).", "Together these used 9.2 vCPU-hours."]}}